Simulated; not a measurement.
{"formula": "V3Co", "space_group": "Pm-3n", "property": "core-level shift in X-ray photoemission", "of": {"line": "V 2p", "reference": "vanadium, in space group 229"}, "method": {"name": "r²SCAN without spin–orbit coupling, with a core electron lifted to the Fermi level on one atom in a supercell of 32 atoms, and the valence electrons relaxed (ΔSCF). Our own script subtracts the reference crystal's result", "program": "VASP 6.6.1", "known_error": "In our tests on 43 lines of metals it missed the measured shifts by 0.3 eV on average, and Pd's and Pt's in intermetallics were about 0.6 too high."}, "notes": ["A positive shift is a higher binding energy than the reference's. The initial-state part is from the level's depth in the ground state, and the screening part is positive where the hole is screened less well than in the reference. Satellites, vibrations and surfaces are left out.", "The level's depth is from the crystal's own cell, and the screening part from two runs of the supercell with the same settings, with the hole and without. There the hole's atom is a species of its own, and the others may have softer PAW files.", "The reference was calculated at its measured structure."], "values": {"binding_energy_from_the_fermi_level_eV": 512.56, "binding_energy_shift_eV": 0.46, "initial_state_part_eV": 0.34, "screening_part_eV": 0.12, "counted_from": "the Fermi level", "reference_counted_from": "the Fermi level"}, "structure": {"cell": {"a": 4.616}, "sites": [["V", "6c", 0.25, 0, 0.5], ["Co", "2a", 0, 0, 0]], "relaxed_in": "r²SCAN", "starting_structure": "a calculated one from the Materials Project"}, "ground_state": {"method": "r²SCAN", "program": "our DFT code", "energy_above_hull_meV_per_atom": 0, "magnetic_order": "none"}, "run_times": {"this_property": ["VASP, r²SCAN ground state with its core levels, 2 runs: 14 s (1 atom, 25×25×25 k-mesh) and 2.7 min (8 atoms, 11×11×11 k-mesh) on 16 vCPUs (AMD EPYC).", "VASP, r²SCAN ΔSCF core-level binding energy from a ground state and a core-hole run, 2 runs (4×4×4 k-mesh): 2.9 min (27 atoms) and 11 min (32 atoms) on 16 vCPUs (AMD EPYC).", "Together these used 4.6 vCPU-hours.", "Its runs, timed or not, include those on its reference."]}}